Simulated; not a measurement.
{"formula": "Mg14AgIn", "space_group": "P4/mmm", "property": "optical response and colour of a metal", "method": {"name": "r²SCAN", "program": "dft", "known_error": "In our tests on 21 metals, its reflectance near 633 nm missed the measured one by 4 percentage points in the median, but by 19 to 28 in copper, TiN and AuAl₂, and in an earlier test by 38 in VN."}, "notes": ["The spectrum is that of independent particles, without local fields or spin–orbit coupling. The free electrons' damping isn't calculated, but taken as 0.1 eV. The transitions between bands are smeared by 0.1 eV, and their lifetimes, which would smooth peaks and dips, are left out.", "A reflectance is a flat surface's at normal incidence, and the colour is that of its mirror reflection in daylight. They and ε are means over polarisations. The film is free-standing and has that mean ε, and the sunlight is AM1.5G. The sphere is far smaller than the wavelength, and a value for a range is a mean over photon energy.", "The lowest plasmon is taken as the first energy at which ε₁ rises through zero with an ε₂ under 2, or under 5 if that zero is sharp. The strongest peak of energy loss can lie far higher. Over 8 eV ε₁ often grazes zero, so the plasmon can be many eV wide, and another zero could have counted. Its energy hasn't been tested against measurement."], "values": {"unscreened_plasma_energy_of_free_electrons_eV": 6.73, "least_unscreened_plasma_energy_over_polarisations_eV": 6.61, "polarisation_of_plasmon_and_onset": "none, as they are those of the mean ε", "lowest_plasmon_eV": 10.91, "interband_onset_eV": null, "reflectance_percent": {"450 nm": 89, "550 nm": 90, "633 nm": 90, "650 nm": 90}, "permittivity_at_633_nm": {"ε1": -31, "ε2": 10}, "interband_ε2": {"0.5 eV": 149, "0.75 eV": 87, "1 eV": 47, "1.25 eV": 29, "1.5 eV": 24, "2 eV": 8.9, "3 eV": 2.9, "5 eV": 0.68}, "plasmonic_quality_−ε1/ε2_at_633_nm": 3.0, "colour_CIELAB": {"L*": 96, "a*": 0, "b*": 0, "C*": 0}, "sunlight_absorbed_by_an_opaque_piece_percent": 11, "daylight_through_a_10_nm_film_percent": 24, "width_of_hyperbolic_range_eV": 0.0, "absorption_of_a_small_sphere_in_water_um2_per_um3": {"400 to 700 nm": 5.4, "700 to 1350 nm": 1.2}, "mean_interband_ε2_from_800_to_2500_nm": 60}, "structure": {"cell": {"a": 6.378, "c": 8.604}, "sites": [["Mg", "1a", 0, 0, 0], ["Mg", "1c", 0.5, 0.5, 0], ["Mg", "2e", 0, 0.5, 0.5], ["Mg", "2f", 0, 0.5, 0], ["Mg", "8r", 0.2457, 0.2457, 0.26], ["Ag", "1b", 0, 0, 0.5], ["In", "1d", 0.5, 0.5, 0.5]], "relaxed_in": "r²SCAN", "starting_structure": "a calculated one from the Alexandria database"}, "ground_state": {"method": "r²SCAN", "program": "dft", "energy_above_hull_meV_per_atom": 34, "magnetic_order": "none"}, "notes_on_the_results": {"notes": ["The free electrons' plasma energy is 6.73 eV (6.6 across c and 7.0 along c). With the transitions between bands, the lowest plasmon lies at 10.91 eV, where the mean ε₁ rises through zero and ε₂, with the free electrons' part, is 0.18.", "The mean ε₂ of the transitions between bands is already over 1 at 0.3 eV, the lowest energy that is looked at, so no onset is given. But it falls under 1 higher up. Counting only energies below 5 eV, it stays there longest from 4.25 eV, and that stretch lasts up to 20 eV, as far as is looked. A clear window, in which it stays under 1 just above the plasmon, is looked for only where the plasmon lies under 5 eV.", "At 633 nm, depending on the polarisation, it reflects 89% across c and 92% along c, a contrast of 3 points.", "The absorption of a small sphere of it in water has no strong, clear peak between 0.5 and 5 eV, but rises to 615 μm² per μm³ by 5 eV. The sphere's plasmon needs ε₁ near −3.5 and a small ε₂."]}, "run_times": {"this_property": ["r²SCAN single point with independent-particle optics (16 atoms, 245 k-points, 187 bands, k·p interpolation between the k-points): 1.7 min on 4 vCPUs (AMD EPYC)."]}}